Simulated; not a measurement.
{"formula": "Ca2Cu[B(OH)4]2(OH)4", "space_group": "P-1", "property": "refractive index and optical absorption", "method": {"name": "r²SCAN by independent particles, moved to HSE06's gap, without excitons, local fields, phonons or spin–orbit coupling", "program": "dft", "known_error": "We have no test on magnets, and in our tests on 54 other crystals with direct gaps over 1.2 eV, it missed the refractive index measured below the gap by 3% on average."}, "notes": ["In a magnet one shift for all transitions is crude, and those within an ion's own shell, which colour many such crystals, are missing.", "The onsets share the error of HSE06's gap. In our tests on nine magnetic oxides of copper, HSE06's gap was always wider than the measured one, by 1.4 eV on average.", "Coordinates of k are in the reciprocal axes of the conventional cell.", "The remaining notes are on the crystal's structure and ground state.", "r²SCAN can choose the wrong magnetic order, or give one to a crystal that really has none."], "caution": "Some of these results are doubtful; see the notes after them.", "structure": {"cell": {"a": 5.615, "b": 7.95, "c": 11.436, "alpha": 83.86, "beta": 88.14, "gamma": 70.13}, "sites": [["Ca", "2i", 0.222, 0.2567, 0.4962], ["Ca", "2i", 0.2338, 0.2588, 0.9956], ["Cu", "2i", 0.0067, 0.5016, 0.7474], ["H", "2i", 0.0454, 0.1294, 0.7734], ["H", "2i", 0.0451, 0.1263, 0.2718], ["H", "2i", 0.2002, 0.669, 0.8672], ["H", "2i", 0.2231, 0.6626, 0.3629], ["H", "2i", 0.1888, 0.8848, 0.0675], ["H", "2i", 0.1936, 0.8864, 0.5664], ["H", "2i", 0.2836, 0.5537, 0.1056], ["H", "2i", 0.305, 0.5498, 0.6014], ["H", "2i", 0.4228, 0.3356, 0.2787], ["H", "2i", 0.4536, 0.4651, 0.7736], ["H", "2i", 0.473, 0.2259, 0.7325], ["H", "2i", 0.4987, 0.9468, 0.768], ["B", "2i", 0.248, 0.9079, 0.8892], ["B", "2i", 0.2556, 0.9069, 0.3877], ["O", "2i", 0.0922, 0.7938, 0.8745], ["O", "2i", 0.0927, 0.094, 0.3549], ["O", "2i", 0.096, 0.0972, 0.856], ["O", "2i", 0.113, 0.7866, 0.3691], ["O", "2i", 0.1356, 0.5202, 0.0976], ["O", "2i", 0.1541, 0.5194, 0.593], ["O", "2i", 0.3259, 0.4276, 0.3286], ["O", "2i", 0.3213, 0.8983, 0.0134], ["O", "2i", 0.3335, 0.4341, 0.8271], ["O", "2i", 0.325, 0.9005, 0.5119], ["O", "2i", 0.4837, 0.8479, 0.8233], ["O", "2i", 0.4984, 0.8612, 0.3246]], "relaxed_in": "r²SCAN", "starting_structure": "a measured one from the Crystallography Open Database"}, "values": {"refractive_index_at_long_wavelengths": 1.57, "electronic_permittivity": 2.47, "refractive_index_at_589_nm": 1.58, "refractive_index_at_589_nm_by_polarisation": {"at 7° from b": 1.56, "at 35° from c": 1.59, "at 38° from a": 1.6}, "birefringence_at_long_wavelengths": 0.039, "birefringence_at_589_nm": 0.043, "abbe_number": 73, "onset_of_direct_absorption_at_1_per_μm_eV": 5.53, "onset_above_band_gap_eV": 1.4, "onset_of_direct_absorption_at_10_per_μm_eV": 6.18, "direct_absorption_at_589_nm_per_μm": 0, "efficiency_of_an_ideal_solar_cell_0.5_μm_thick_by_direct_absorption_percent": 0.0}, "measured": ["Measured on Ca2Cu(B(OH)4)2(OH)4 (henmilite, P-1): refractive index 1.615 (at 589 nm, greatest principal value).", "Measured on Ca2Cu(B(OH)4)2(OH)4 (henmilite, P-1): refractive index 1.585 (at 589 nm, least principal value)."], "ground_state": {"method": "r²SCAN", "program": "dft", "energy_above_hull_meV_per_atom": 0, "magnetic_order": "ferromagnetic", "kind_of_order_is_decided_in_this_method": false}, "notes_on_the_results": {"notes": ["Every transition is moved up by 2.47 eV, which makes the least direct gap 5.26 eV, as in HSE06. The band gap in HSE06 is 4.13 eV, and without a phonon or the flip of a spin nothing is absorbed between the two.", "The transition across r²SCAN's least direct gap, at the zone-boundary point k = (0.5, 0, 0), is forbidden or nearly so: its Kane energy 2|p|²/m is under 0.01 eV. No transition at that point up to 3.0 eV higher has a mean Kane energy of 1 eV.", "Some polarisation reaches 1 per μm at 5.45 eV, but from 5.66 to 5.93 eV none does, and only at 8.30 eV do they all. The first polarisation lies perpendicular to the ab plane and the last at 9° from b, 85° apart. In between, the strongest absorption falls back to 0.00 per μm, at 5.83 eV.", "Up to 12 eV, the mean ε₂, smoothed by 0.1 eV, has peaks of 0.73 at 6.3 eV and 0.69 at 7.6 eV.", "A weaker band lies below the main absorption, and the onset at 1 per μm may be either's.", "The remaining notes are on the crystal's structure and ground state.", "Another structure of this formula, a measured one (COD 9001028) in space group P-1 too but with its atoms arranged differently, lies 7 meV per atom above the crystal.", "The magnetic order is undecided, since the lowest states are too close to rank with confidence.", "The gap depends on the order: in r²SCAN and on the same k-points, another state, with opposed spins and no net moment, has a gap that is 0.20 eV wider.", "Without a U, the gap in r²SCAN of a compound with moments on an open d shell can be several times too narrow."]}, "run_times": {"this_property": ["HSE06 single point with band energies (58 atoms, 18 k-points, bands at 6 k-points, spin-polarised): 53 s on 16 vCPUs (AMD EPYC).", "r²SCAN single point with independent-particle optics (58 atoms, 96 k-points, 48-point k-mesh for the optics, 276 bands, k·p interpolation between the k-points, spin-polarised): 6.3 min on 16 vCPUs (Intel Xeon).", "r²SCAN single point with independent-particle optics (58 atoms, 96 k-points, 1 k-point for the optics, 98 empty bands, spin-polarised): 3.5 min on 16 vCPUs (Intel Xeon).", "Together these used 2.9 vCPU-hours."]}}